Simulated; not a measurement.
{"formula": "TiV3Sb2(PO4)6", "space_group": "P1", "property": "Bader charges", "method": {"name": "r²SCAN+U (U = 1.4 eV on Ti and 1 eV on V), with Bader's analysis of the density", "program": "our DFT code", "known_error": "In our tests on over 100 crystals, our DFT code's and VASP's mean charges of an element differed by 0.01 e in the median, and by about 0.3 e at most, in perchlorates, where our DFT code's match a calculation with all the electrons."}, "notes": ["Sites are numbered by element in the order of the structure's list, and are given only where an element's atoms differ by 0.05 e or more.", "A Bader charge is not an oxidation state: in a salt it's usually smaller, and in an alloy it also counts how the atoms share the space.", "Our own script averages the atoms' charges, and gives any maximum of the density on a bond between two like atoms of a non-metal or metalloid to those atoms.", "The values leave out spin–orbit coupling.", "The remaining notes are on the crystal's structure and ground state.", "In our tests on oxides, the gap in r²SCAN with a U missed measured ones by 0.5 eV on average, and was about as often too wide as too narrow.", "r²SCAN+U can choose the wrong magnetic order, or give one to a crystal that really has none.", "With a U, an order of the d orbitals can distort a crystal far more than it really does."], "caution": "The crystal's structure or ground state is in some doubt; see the notes after the results.", "values": {"mean_charges_e": {"Ti": 2.2, "V": 2.07, "Sb": 2.1, "P": 3.89, "O": -1.5}, "charges_of_unlike_sites_e": {"V1": 2.05, "V2": 2.11, "V3": 2.06, "O1": -1.52, "O2": -1.46, "O3": -1.52, "O4": -1.52, "O5": -1.54, "O6": -1.51, "O7": -1.46, "O8": -1.52, "O9": -1.49, "O10": -1.46, "O11": -1.51, "O12": -1.49, "O13": -1.51, "O14": -1.46, "O15": -1.5, "O16": -1.51, "O17": -1.53, "O18": -1.52, "O19": -1.46, "O20": -1.54, "O21": -1.49, "O22": -1.46, "O23": -1.52, "O24": -1.49}, "mean_basin_volumes_Å3": {"Ti": 8.1, "V": 8.0, "Sb": 20.2, "P": 2.9, "O": 15.8}}, "structure": {"cell": {"a": 8.605, "b": 8.61, "c": 8.912, "alpha": 61.23, "beta": 61.24, "gamma": 60.05}, "sites": [["Ti", "1a", 0, 0, 0], ["V", "1a", 0.2063, 0.2059, 0.3886], ["V", "1a", 0.5009, 0.5003, 0.5005], ["V", "1a", 0.7045, 0.704, 0.8874], ["Sb", "1a", 0.3435, 0.337, 0.9831], ["Sb", "1a", 0.8431, 0.8416, 0.4819], ["P", "1a", 0.1047, 0.8152, 0.6873], ["P", "1a", 0.3201, 0.6036, 0.1841], ["P", "1a", 0.3984, 0.1063, 0.6815], ["P", "1a", 0.6013, 0.8933, 0.1873], ["P", "1a", 0.8175, 0.3991, 0.6787], ["P", "1a", 0.8971, 0.3203, 0.1814], ["O", "1a", 0.0482, 0.8491, 0.8616], ["O", "1a", 0.0916, 0.3001, 0.1835], ["O", "1a", 0.1323, 0.7648, 0.1796], ["O", "1a", 0.1358, 0.9793, 0.5181], ["O", "1a", 0.2464, 0.0539, 0.8533], ["O", "1a", 0.2664, 0.627, 0.6849], ["O", "1a", 0.3029, 0.4282, 0.1822], ["O", "1a", 0.3531, 0.548, 0.3575], ["O", "1a", 0.3721, 0.1412, 0.5094], ["O", "1a", 0.4255, 0.0879, 0.192], ["O", "1a", 0.4298, 0.2697, 0.6733], ["O", "1a", 0.4822, 0.6406, 0.0109], ["O", "1a", 0.5438, 0.7414, 0.3585], ["O", "1a", 0.5918, 0.9297, 0.684], ["O", "1a", 0.6309, 0.4329, 0.669], ["O", "1a", 0.634, 0.8734, 0.0138], ["O", "1a", 0.7457, 0.3475, 0.3549], ["O", "1a", 0.764, 0.9197, 0.1868], ["O", "1a", 0.7998, 0.5935, 0.6781], ["O", "1a", 0.8451, 0.2496, 0.8535], ["O", "1a", 0.8697, 0.4845, 0.0107], ["O", "1a", 0.9279, 0.7942, 0.6909], ["O", "1a", 0.9319, 0.1353, 0.1673], ["O", "1a", 0.9829, 0.3705, 0.5081]], "relaxed_in": "r²SCAN+U (U = 1.4 eV on Ti and 1 eV on V)", "starting_structure": "a calculated one from the Materials Project"}, "ground_state": {"method": "r²SCAN+U", "program": "our DFT code", "energy_above_hull_meV_per_atom": 62, "magnetic_order": "ferromagnetic", "kind_of_order_is_decided_in_this_method": false}, "notes_on_the_results": {"notes": ["The remaining notes are on the crystal's structure and ground state.", "The crystal's relaxation began in space group R3 with 36 atoms in the primitive cell, and didn't keep that symmetry.", "The magnetic order is undecided, since the lowest states are too close to rank with confidence.", "The gap depends on the order: in r²SCAN+U and on the same k-points, another state, with opposed spins and no net moment, has a gap that is 0.05 eV wider."]}, "run_times": {"this_property": ["Our DFT code, r²SCAN+U single point with Bader charges (36 atoms, 144 k-points, spin-polarised): 3.1 min on 16 vCPUs (AMD EPYC)."]}}